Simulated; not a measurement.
{"formula": "RhPtCuGa", "space_group": "F-43m", "property": "relaxed structure and formation energy", "method": {"name": "r²SCAN", "program": "our DFT code", "known_error": "On alloys and other crystals with few anions or none in our tests, it missed measured formation enthalpies by 0.05 eV per atom and volumes by 1.5% on average. Its competing phases and elements may have used one too. Put on one zero, their energies agreed within 0.13 meV per atom in nine of ten, but about one magnetic run in fifty ended in another state."}, "notes": ["A learned potential took the relaxation's first steps, and DFT finished it. No distortion of lower symmetry was looked for, except any that an order of spins or orbitals brings, so the crystal may be unstable against one.", "The values with spin–orbit coupling rest on a further run, with no atom moved. All the others leave it out. In our tests on six compounds, our DFT code and VASP differed by 0.01 eV per atom on average in the coupling's effect on the formation energy.", "The hull is built from a list of measured and predicted phases of these elements, in the same method. Most of those were relaxed by a learned potential and then loosely by DFT, which in a few left the potential's cell as it was.", "In our tests the cohesive energies of 22 transition metals missed by 0.4 eV per atom on average, and a compound carries its elements' errors in proportion.", "The states at the Fermi level are averaged over about 0.1 eV.", "The formation energy is relative to fcc Rh, fcc Pt, fcc Cu and α-Ga.", "Our list of phases has no other structure of this formula, so none was compared."], "structure": {"cell": {"a": 5.991}, "sites": [["Rh", "4a", 0, 0, 0], ["Pt", "4b", 0.5, 0.5, 0.5], ["Cu", "4c", 0.25, 0.25, 0.25], ["Ga", "4d", 0.75, 0.75, 0.75]], "relaxed_in": "r²SCAN", "before_relaxation": {"source": "a calculated one from the Alexandria database", "space_group": "F-43m", "cell": {"a": 6.062}, "sites": [["Rh", "4a", 0, 0, 0], ["Pt", "4b", 0.5, 0.5, 0.5], ["Cu", "4c", 0.25, 0.25, 0.25], ["Ga", "4d", 0.75, 0.75, 0.75]]}}, "values": {"formation_energy_eV_per_atom": -0.494, "energy_above_hull_meV_per_atom": 0, "cohesive_energy_eV_per_atom": 4.96, "band_gap_eV": 0.0, "states_at_fermi_level_per_eV_per_atom": 0.33, "unenhanced_sommerfeld_coefficient_mJ_per_K2_per_mol_of_atoms": 0.77, "density_g_per_cm3": 13.32, "volume_Å3_per_atom": 13.44, "magnetic_order": "none", "formation_energy_with_spin_orbit_eV_per_atom": -0.48, "band_gap_with_spin_orbit_eV": 0.0, "states_at_fermi_level_with_spin_orbit_per_eV_per_atom": 0.33, "dimensions_of_bonding": 3, "is_polar": false, "nearest_neighbours_Å": {"Pt–Cu": 2.59, "Pt–Ga": 2.59, "Rh–Cu": 2.59}, "neighbours": {"Rh": "4 Cu at 2.59 Å, 4 Ga at 2.59 Å and 6 Pt at 3.00 Å", "Pt": "4 Cu at 2.59 Å, 4 Ga at 2.59 Å and 6 Rh at 3.00 Å", "Cu": "4 Pt at 2.59 Å, 4 Rh at 2.59 Å and 6 Ga at 3.00 Å", "Ga": "4 Pt at 2.59 Å, 4 Rh at 2.59 Å and 6 Cu at 3.00 Å"}, "lowest_mixture_of_other_formulas": [{"formula": "Rh4CuGa3", "space_group": "R-3m", "share_of_atoms": 0.5, "formation_energy_eV_per_atom": -0.626, "structure_is_by_analogy": true}, {"formula": "Pt3Cu2Ga", "space_group": "C2/m", "share_of_atoms": 0.375, "formation_energy_eV_per_atom": -0.419, "structure_is_from": "our own calculations"}, {"formula": "PtCu", "space_group": "R-3m", "share_of_atoms": 0.125, "formation_energy_eV_per_atom": -0.184, "structure_is_from": "the Materials Project"}], "energy_above_that_mixture_meV_per_atom": -1}, "notes_on_the_results": {"notes": ["No lower state came from starting with parallel spins."]}, "run_times": {"relaxation_and_ground_state": ["The learned potential PET-MAD, first guess at the structure, which DFT may not use (4 atoms): 11 s on 4 vCPUs (Intel Xeon).", "Our DFT code, r²SCAN single point, 4 runs (4 atoms): from 6 s to 12 s (both of those: 9×9×9 k-mesh, spin-polarised, light settings) on 4 vCPUs (AMD EPYC), summing to 35 s.", "Our DFT code, r²SCAN relaxation, 2 runs (4 atoms): 7 s (9×9×9 k-mesh, 2 steps) and 35 s (16×16×16 k-mesh, 4 steps) on 4 vCPUs (AMD EPYC).", "Our DFT code, r²SCAN single point with band energies (4 atoms, 9×9×9 k-mesh, bands at 145 k-points): 12 s on 4 vCPUs (AMD EPYC).", "Our DFT code, r²SCAN single point with density of states (4 atoms, 14×14×14 k-mesh): 14 s on 4 vCPUs (AMD EPYC).", "Our DFT code, r²SCAN+SOC single point with density of states (4 atoms, 14×14×14 k-mesh): 11 s on 16 vCPUs (AMD EPYC).", "Together these used 11 vCPU-minutes."]}}